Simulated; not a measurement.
{"formula": "CrFePt14", "space_group": "P4/mmm", "property": "magnetic ground state among collinear orders", "method": {"name": "r²SCAN", "program": "dft", "known_error": "On metals of V to Ni other than oxides and halides in our tests, it told rightly whether a magnet has a net moment or is an antiferromagnet in 82 of 96, made strong magnets' net moments 14% too large on average, and gave moments to 13 of 22 that have no magnetic order. Its competing phases and elements may have used any of our builds. Put on one zero, their energies agreed within 0.13 meV per atom in nine of ten, but about one magnetic run in fifty ended in another state."}, "notes": ["The moments are spins alone, and a site's is that within a sphere whose radius is about 0.4 of its atom's shortest bond.", "A label such as Pt4 counts that element's sites, in the structure's order.", "The values with spin–orbit coupling rest on a further run, with no atom moved and the spins started along c. All the others leave it out.", "r²SCAN puts the magnetic metals Cr, Fe and Co too low in energy beside many of their compounds, so one that has been made can seem unstable, most of all where that element is among its competing phases.", "Plain r²SCAN's moments in the antiferromagnetic metals that we tested were about right where the measured ones are large, but 1 to 2 μB too high where those are about 2 μB or less. Plain r²SCAN also gives moments, small or large, to many metals that have no magnetic order."], "caution": "Some of these results are doubtful; see the notes after them.", "structure": {"cell": {"a": 5.522, "c": 7.878}, "sites": [["Cr", "1a", 0, 0, 0], ["Fe", "1c", 0.5, 0.5, 0], ["Pt", "1b", 0, 0, 0.5], ["Pt", "1d", 0.5, 0.5, 0.5], ["Pt", "2e", 0, 0.5, 0.5], ["Pt", "2f", 0, 0.5, 0], ["Pt", "8r", 0.25, 0.25, 0.2417]], "relaxed_in": "r²SCAN", "starting_structure": "a calculated one from the Alexandria database"}, "values": {"magnetic_order": "antiferromagnetic", "kind_of_order_is_decided_in_this_method": true, "net_moment_μB_per_formula_unit": 0.0, "site_moments_μB": {"Cr": [2.98, -2.98], "Fe": [3.57, -3.57], "Pt4": [0.25, -0.25], "Pt5": [0.16, -0.16]}, "with_spin_orbit": {"sizes_of_spin_moments_μB": {"Cr": 3.01, "Fe": 3.55, "Pt": {"from": 0.0, "to": 0.22}}}, "without_it_on_the_same_k_points": {"sizes_of_spin_moments_μB": {"Cr": 2.99, "Fe": 3.57, "Pt": {"from": 0.0, "to": 0.26}}}, "list_of_orders": [{"order": "the ground state's order (spins opposed in none of the Cr–Fe pairs at 3.91 Å, none of the Cr–Cr pairs at 5.52 Å and all at 7.87 Å)", "energy_meV_per_magnetic_atom": -11.5}, {"order": "parallel spins", "energy_meV_per_magnetic_atom": 0}, {"order": "spins opposed in half of the Cr–Fe pairs at 3.91 Å, all of the Cr–Cr pairs at 5.52 Å and none at 7.87 Å", "energy_meV_per_magnetic_atom": 13.0}, {"order": "Cr opposed to Fe (spins opposed in all of the Cr–Fe pairs at 3.91 Å, none of the Cr–Cr pairs at 5.52 Å and none at 7.87 Å)", "energy_meV_per_magnetic_atom": 18.9}]}, "ground_state": {"method": "r²SCAN", "program": "dft", "energy_above_hull_meV_per_atom": 16}, "notes_on_the_results": {"notes": ["By their coarse meshes of k-points, the list's energies can be several meV off.", "Spins are parallel out to 7.81 Å, and opposed in all of the Cr–Cr pairs at 7.88 Å and in all of the Fe–Fe pairs at 7.88 Å. The spins form alternating (001) layers, 7.9 Å apart.", "This is the lowest state found from ten collinear starts. The list's distances and energies, per Cr or Fe atom, are from rougher runs with fewer k-points, on the structure relaxed from parallel spins. With the two compared states relaxed and with the full k-points, this state lies 12.1 meV per Cr or Fe atom below parallel spins. The list leaves out further states, from +13.0 up."]}}